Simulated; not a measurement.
{"title": "B in place of Al, by its depth in H-covered AlN(0001)", "sort": "surface segregation", "process": "epitaxy on AlN from the vapour, or its doping, pretreatment or contamination", "equation": "B (deep) + Al (shallow) → B (shallow) + Al (deep)", "surface": "H-covered AlN(0001): the face that ends in Al. Three top atoms in four bear H.", "series": [{"series": "surface segregation, as the dopant changes (its sublattice: cation sites; crystal: AlN; face: (0001); cover: H; with one top atom in four uncovered)", "what_changes": "the dopant", "here": "B"}, {"series": "surface segregation, as the crystal changes (dopant: B; its sublattice: cation sites; face: (0001); cover: H; with one top atom in four uncovered)", "what_changes": "the crystal", "here": "AlN"}, {"series": "surface segregation, as the face changes (dopant: B; its sublattice: cation sites; crystal: AlN; cover: H)", "what_changes": "the face", "here": "(0001), with one top atom in four uncovered"}], "method": {"slab": "The slab has 10 atomic layers, and was built at the bulk's r²SCAN+rVV10 lattice constants. Its lowest two layers are held, as is the underside's ending of H on three dangling bonds in four and BF₃ on the fourth. The top's reconstruction and cover were chosen, and weren't tested against others. The dopant was relaxed from the lattice's sites. No other form, such as an interstitial, was searched for. For this record DFT relaxed all but the 45 held atoms of the slab's 150 (Al₅₉B₄N₆₀H₁₈F₉), in a periodic cell of 10.75 by 10.75 Å at 120° (1.00 nm²) that is 27.5 Å high.", "dft": "Plane-wave PAW DFT in our DFT code, with a cutoff of 570 eV (around which the plane waves fade out), a 2×2 mesh of k-points shifted from Γ by 0.5 and 0.5 of a step, Gaussian smearing of 0.02 eV and a dipole correction. Structures were converged on r²SCAN+rVV10's own forces, to 0.03 eV/Å unless a doubt says otherwise, by our optimiser, in which a learned potential only chooses the next point. Each energy is then a single point with a search for lower electronic states, magnetic ones included. The values in HSE06-D3(BJ), rev-vdW-DF2, RPBE and ωB97M-V are such single points on r²SCAN+rVV10's structures, and not those methods' own minima or saddles. RPBE has no dispersion term, so can put a state that dispersion binds, as it does a large adsorbed molecule, far too high.", "search": "Each slab was relaxed by DFT from the built lattice, with no search for rebuilt forms, so a lower form may exist."}, "known_errors": ["This sort of step missed our check against measurements. Against 6 measured segregation enthalpies on Si(001) and Ge(001), r²SCAN+rVV10 was off by 0.29 eV on average (53% of their mean size), and too low in 4. On the same structures the error was 0.30 eV (53%) in HSE06-D3(BJ), 0.26 eV (47%) in rev-vdW-DF2, 0.28 eV (51%) in RPBE. Of 9 differences over 0.3 eV between those cases, r²SCAN+rVV10 had the right sign in 8, and was off by 0.39 eV (72%) on average. The references are all one laboratory's, from growth that may not have reached equilibrium, and no compound was checked.", "On our structures, mostly of non-metals, VASP's single points repeated 133 of r²SCAN+rVV10's barriers to 0.008 eV on average (1% of their mean size), and 159 reaction energies to 0.012 eV (1%). A finer k-mesh moved such values by under 0.01 eV on average (under 1%), and by 0.17 eV at most.", "Segregation energies can depend more on the k-mesh than that average, where the dopant gives a carrier. A dopant can also give its carrier to the surface's own states, and its energy then needn't have levelled off by the deep reference's layer.", "Energies are electronic ones, extrapolated to no smearing, with no zero-point, thermal or entropy terms and no spin–orbit coupling. They hold for this slab and coverage, and the slab's size wasn't varied for this case."], "values": [{"quantity": "segregation energy to the top atomic layer (a covered site)", "definition": "The neutral slab's energy with the B atom there, less that with it in the fifth atomic layer, so it's negative where the shallower site is favoured. There is one B atom to 100 Å² of the face, so neither state is the dilute bulk's. Where a layer has several such sites, the lowest counts. In a covered site the B atom starts bonded to that site's H.", "eV": {"r²SCAN+rVV10": -0.99, "HSE06-D3(BJ)": -1.03, "rev-vdW-DF2": -0.93, "RPBE": -1.01, "ωB97M-V": -0.96}, "agreement": "The slab's 4 methods with dispersion agree on the sign, and span 0.10 eV, or 10% of r²SCAN+rVV10's value. RPBE, without dispersion, has the same sign as r²SCAN+rVV10."}, {"quantity": "segregation energy to the top atomic layer (a threefold site)", "definition": "As for the value before, at this site.", "eV": {"r²SCAN+rVV10": -1.28, "HSE06-D3(BJ)": -1.28, "rev-vdW-DF2": -1.22, "RPBE": -1.36, "ωB97M-V": -1.28}, "agreement": "The slab's 4 methods with dispersion agree on the sign, and span 0.06 eV, or 5% of r²SCAN+rVV10's value. RPBE, without dispersion, has the same sign as r²SCAN+rVV10."}, {"quantity": "segregation energy to the third atomic layer", "definition": "As for the value before, at this site.", "eV": {"r²SCAN+rVV10": -0.2, "HSE06-D3(BJ)": -0.22, "rev-vdW-DF2": -0.19, "RPBE": -0.2, "ωB97M-V": -0.2}, "agreement": "The slab's 4 methods with dispersion agree on the sign, and span 0.03 eV, or 15% of r²SCAN+rVV10's value. RPBE, without dispersion, has the same sign as r²SCAN+rVV10."}], "states": {"about": "All of these are r²SCAN+rVV10's, unless a key names another method. An atom's number is its place in the cell, and a bonded neighbour is any atom within about 1.3 times the sum of the covalent radii, which at a saddle can be a mere contact. A slab's gap and edges are those of the whole thin slab at its k-points, surface states and underside included, so they aren't the material's own. Those points omit Γ, so they can overstate even the slab's gap, and serve only to compare states. The dipole is the whole cell's, and is positive where its positive end is on top.", "each": [{"state": "B in the top atomic layer (a covered site)", "formula": "Al₅₉B₄N₆₀H₁₈F₉", "forms_relaxed_by_dft": 1, "bonded_neighbours_Å": {"B6": "H149 1.21, N17 1.64, N16 1.70, N20 1.70"}, "bader_charges_e": {"B6": 2.08}, "gap_eV": {"r²SCAN+rVV10": 4.08, "HSE06-D3(BJ)": 4.85}, "band_edges_from_the_vacuum_eV": {"r²SCAN+rVV10": {"highest_filled": -8.05, "lowest_empty": -3.97}, "HSE06-D3(BJ)": {"highest_filled": -8.55, "lowest_empty": -3.7}}, "dipole_e_Å": -0.43, "positions_Å": "B6 3.54 3.10 18.45; N16 4.38 1.72 17.94; N17 1.99 3.10 17.93; N20 4.38 4.49 17.94; H149 3.58 3.10 19.65"}, {"state": "B in the top atomic layer (a threefold site)", "formula": "Al₅₉B₄N₆₀H₁₈F₉", "forms_relaxed_by_dft": 1, "bonded_neighbours_Å": {"B1": "N23 1.53, N16 1.53, N13 1.53"}, "bader_charges_e": {"B1": 2.26}, "gap_eV": {"r²SCAN+rVV10": 3.91, "HSE06-D3(BJ)": 4.68}, "band_edges_from_the_vacuum_eV": {"r²SCAN+rVV10": {"highest_filled": -8.11, "lowest_empty": -4.2}, "HSE06-D3(BJ)": {"highest_filled": -8.61, "lowest_empty": -3.93}}, "dipole_e_Å": -0.55, "positions_Å": "B1 3.58 0.00 18.06; N13 2.06 0.00 17.95; N16 4.35 1.32 17.95; N23 4.35 -1.32 17.95"}, {"state": "B in the third atomic layer", "formula": "Al₅₉B₄N₆₀H₁₈F₉", "forms_relaxed_by_dft": 2, "bonded_neighbours_Å": {"B28": "N16 1.57, N42 1.66, N40 1.66, N37 1.77"}, "bader_charges_e": {"B28": 2.19}, "gap_eV": {"r²SCAN+rVV10": 4.03, "HSE06-D3(BJ)": 4.81}, "band_edges_from_the_vacuum_eV": {"r²SCAN+rVV10": {"highest_filled": -8.07, "lowest_empty": -4.03}, "HSE06-D3(BJ)": {"highest_filled": -8.56, "lowest_empty": -3.76}}, "dipole_e_Å": -0.53, "positions_Å": "N16 4.52 1.62 17.63; B28 4.52 1.61 16.06; N37 3.67 0.14 15.55; N40 6.08 1.56 15.49; N42 3.69 2.94 15.49"}, {"state": "B in the fifth atomic layer", "formula": "Al₅₉B₄N₆₀H₁₈F₉", "forms_relaxed_by_dft": 2, "bonded_neighbours_Å": {"B54": "N42 1.61, N65 1.69, N68 1.70, N64 1.70"}, "bader_charges_e": {"B54": 2.18}, "gap_eV": {"r²SCAN+rVV10": 4.05, "HSE06-D3(BJ)": 4.83}, "band_edges_from_the_vacuum_eV": {"r²SCAN+rVV10": {"highest_filled": -8.14, "lowest_empty": -4.09}, "HSE06-D3(BJ)": {"highest_filled": -8.65, "lowest_empty": -3.81}}, "dipole_e_Å": -0.52, "positions_Å": "N42 3.58 3.10 15.21; B54 3.58 3.11 13.60; N64 4.38 1.72 13.02; N65 1.99 3.10 13.01; N68 4.38 4.49 13.02"}]}, "run_times": ["r²SCAN+rVV10 relaxation in our DFT code, with the learned potential PET-MAD choosing the steps, 6 runs (150 atoms): 91 to 181 s each on 16 vCPUs (AMD EPYC, Intel Xeon).", "r²SCAN+rVV10 single point in our DFT code, with a search for lower electronic states, 6 runs (150 atoms): 106 to 329 s each on 16 vCPUs (AMD EPYC, AMD EPYC 9755, Intel Xeon, Intel Xeon 6975P-C).", "rev-vdW-DF2 single point in our DFT code, with a search for lower electronic states, 4 runs (150 atoms): 65 to 105 s each on 16 vCPUs (AMD EPYC).", "RPBE single point in our DFT code, with a search for lower electronic states, 4 runs (150 atoms): 63 to 293 s each on 16 vCPUs (AMD EPYC, Intel Xeon).", "HSE06-D3(BJ) single point in our DFT code, with a search for lower electronic states, 4 runs (150 atoms): 476 to 891 s each on 16 vCPUs (AMD EPYC, Intel Xeon).", "ωB97M-V single point in our DFT code, with a search for lower electronic states, 4 runs (150 atoms): 1,932 to 7,334 s each on 16 vCPUs (AMD EPYC, Intel Xeon)."]}